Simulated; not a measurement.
{"property": "adsorption energy", "adsorbate": "C2H2", "adsorbate_name": "acetylene", "adsorbate_formula": "C2H2", "surface": "Ru(0001), with a quarter layer of O in hcp hollows (2×2)", "series": ["Adsorption of the C2 hydrocarbons on Ru(0001), with a quarter layer of O in hcp hollows (2×2), changing the order of the C–C bond", "Adsorption of C2H2 on the metals, nitrides and oxides that meet in selective deposition, changing the surface", "Adsorption of C2H2 on Ru(0001), changing how the surface is ended"], "definition": "The energy of the slab with one adsorbate, less those of the relaxed clean slab and the free adsorbate, so that a negative one means binding. It has no zero-point, thermal or spin–orbit term.", "method": "Plane-wave PAW DFT, with a dipole correction and Gaussian smearing of 0.2 eV, extrapolated to none. r²SCAN+rVV10 relaxed the slabs at a cutoff of 570 eV with a shifted 2×2 mesh, and their energies are single points with a shifted 3×3 mesh. rev-vdW-DF2, vdW-DF2 and RPBE each relaxed the lowest structure and its references again, with no search of its own (so a looser form may be lower in it) and with the slab scaled to its own lattice, at 510 eV (570 for vdW-DF2). The free adsorbate is in a box, at Γ with 0.01 eV of smearing. The DFT code's cutoffs are the middle of a smooth edge, and its single points have its search for lower electronic states. The slab's runs have no spin.", "slab": "The slab was cut from the bulk crystal, with 4 atomic layers. The lowest 2 are held at the bulk's places. Its cell has 64 Ru and 4 O, and one adsorbate on one side, which is 0.99 per nm².", "search": "The learned potential PET-MAD with D3 and another learned potential proposed poses from 208 starts and 48 further moves. DFT took a few steps in 8 trials, and went on to relax 2. The search was for the whole molecule, and didn't look for its reactions, whose products may lie much lower. Starts were put in contact, so a barrier may lie between the gas and a structure here.", "known_errors": "This sort of face wasn't checked against measurements. On others r²SCAN+rVV10 mostly bound small adsorbates too strongly, with mean errors of 23% for atoms, radicals and CO on bare metals, 31% for other molecules there and 41% on bare conducting compounds. Against the RPA on its own structures, on Cu, Ru, Mo and TiN, r²SCAN+rVV10 bound molecules more strongly by 0.42 eV on average (44%, in 38 cases), and atoms and radicals by 0.45 eV (12%, in 17). rev-vdW-DF2 did so by 21% and 13%. In 70 random cases, two searches that were at least as thorough as this one differed by over 0.05 eV in five (by up to 1.2 eV, or about 50%), and in a sixth only one of them found a minimum with the molecule whole. So a lower structure is missed in a few per cent or more. In 25 cases, 1.3 to 2 times the area moved the energy by 0.02 eV on average (1%), and 0.19 at most. On ten metallic faces two more held layers moved CO's and O's energies by 0.06 eV on average (2%), and by 0.13 at most.", "adsorption_energy_eV": {"r²SCAN+rVV10": -2.81, "rev-vdW-DF2": -2.62, "vdW-DF2": -1.44, "RPBE": -1.87}, "agreement": "The 4 functionals agree on the sign. They span 1.37 eV, or 49% of r²SCAN+rVV10's value.", "log10_of_the_desorption_rate_per_s": {"about": "Only an estimate, which takes the binding energy for the barrier. Its prefactor of 1e15 per second is assumed, and could be off by two or three powers of ten. Each 0.1 eV of error in the energy is about another, and r²SCAN+rVV10 mostly binds too strongly, so the true rate is probably higher, and may lie outside the range. A reaction may come first.", "150 °C": {"r²SCAN+rVV10": -18, "range_over_the_functionals": [-18, -2]}, "300 °C": {"r²SCAN+rVV10": -10, "range_over_the_functionals": [-10, 2]}}, "in_r²SCAN+rVV10": {"geometry": {"about": "A bond here is a distance within 0.4 Å of the sum of two covalent radii, or 0.3 Å with H.", "binding": "2 of its C are each bonded to 2 Ru of the surface.", "bonds_to_the_surface": {"adsorbate C (which had bonds to 1 C and 1 H) to surface Ru (which had 1 O among its neighbours)": {"ang": [2.04, 2.04, 2.16, 2.16], "bond_index_ICOBI": [0.67, 0.67, 0.41, 0.41]}}, "height_of_its_lowest_C_over_the_outermost_O_ang": 0.55, "its_most_changed_bonds_free_and_adsorbed_ang": {"C–C": [[1.198, 1.385]], "C–H": [[1.062, 1.091], [1.063, 1.091]]}, "largest_move_in_the_slab_but_for_H_ang": {"O": 0.14}, "shortest_distance_to_its_periodic_images_ang": 8.11}, "parts_of_the_energy_eV": {"straining_the_slab": 0.23, "straining_the_adsorbate": 2.79, "joining_the_two_in_those_shapes": -5.83}, "rVV10's_term_within_the_whole_eV": -0.3, "bader_charges_e": {"warning": "Some basins in these runs were ill defined or lay off the nuclei, so these charges are less sure than usual.", "net_on_the_adsorbate's_atoms": -0.43, "at_its_closest_bonds_before_and_after": {"adsorbate C (which had bonds to 1 C and 1 H)": [-0.16, -0.29], "surface Ru (which had 1 O among its neighbours)": [0.24, 0.38]}}, "dipole_of_the_free_adsorbate_debye": 0.0, "work_function_clean_and_covered_eV": [5.29, 4.97], "d_band_centre_of_the_clean_site_from_the_fermi_level_eV": {"Ru": -1.81}, "vibrations": {"about": "Harmonic and unscaled. The slab is fixed. Modes against the surface are rough, and those under 100 cm⁻¹ aren't listed.", "free_per_cm": [3516, 3416, 2059, 767, 765, 632, 631], "adsorbed_per_cm": [3089, 3069, 1281, 1138, 961, 869, 748, 604, 528, 348, 293, 192], "change_of_zero_point_energy_on_adsorption_eV": 0.08}, "other_relaxed_structures": [{"binding": "2 of its C are each bonded to 3 Ru of the surface.", "closest_bonds": ["adsorbate C (which had bonds to 1 C and 1 H) to surface Ru (which had 1 O among its neighbours), 2.07 Å", "adsorbate C (which had bonds to 1 C and 1 H) to surface Ru (which had 1 O among its neighbours), 2.08 Å"], "energy_from_the_same_zero_eV": -2.78}], "structure": {"about": "In Å, from the slab's nearest atom, with z along the outward normal.", "cell_ang": [[10.788, 0.0, 0.0], [-5.394, 9.343, 0.0], [0.0, 0.0, 28.0]], "adsorbate": ["C -1.89 -1.23 1.65", "C -1.19 -0.03 1.65", "H -2.47 -1.64 2.47", "H -1.13 0.68 2.47"], "nearest_atoms_of_the_slab": ["Ru 0.00 0.00 0.00", "Ru -1.31 -2.28 0.00", "Ru -2.61 -0.01 0.02", "O -1.29 -3.98 1.11", "O 1.49 0.84 1.11", "Ru -1.31 2.37 -0.15", "Ru -4.02 -2.33 -0.15", "O -4.11 0.86 1.11", "Ru -1.28 0.76 -2.15", "Ru -2.61 -1.54 -2.15", "Ru 1.39 -2.32 -0.15"]}}, "as_the_other_functionals_relaxed_it": {"rev-vdW-DF2": {"lattice_longer_by_percent": 0.5, "bond_from_its_C_to_Ru_ang": 2.04}, "vdW-DF2": {"lattice_longer_by_percent": 3.6, "bond_from_its_C_to_Ru_ang": 2.09}, "RPBE": {"lattice_longer_by_percent": 1.4, "bond_from_its_C_to_Ru_ang": 2.05}}, "orbital_levels_from_the_vacuum_eV": {"about": "An empty level within 1.2 eV of the vacuum is left out.", "r²SCAN+rVV10": {"free_adsorbate": {"highest_filled": -7.4}}}, "runs_below": "They are those on the slab with its adsorbate, and any that ran out of memory. The references' had like inputs, and are left out with their warnings. The first steps were stopped after six on purpose, which the DFT code can call a failure.", "run_times": ["relaxations with a learned potential, and not DFT (72 atoms): 20 s on one shared H100.", "search for poses with the learned potential PET-MAD-S 1.6.0 and D3 (72 atoms): 793 s on 16 vCPUs (AMD EPYC).", "r²SCAN+rVV10 first steps from several poses in the DFT code, 2 runs (72 atoms): 790 to 1,239 s each on 8 vCPUs (AMD EPYC, Intel Xeon).", "r²SCAN+rVV10 forces at displaced structures, for vibrations, in the DFT code (72 atoms): 1,676 s on 8 vCPUs (AMD EPYC).", "r²SCAN+rVV10 single point, 2 runs (72 atoms): 754 to 974 s each on 8 vCPUs (AMD EPYC, Intel Xeon).", "rev-vdW-DF2 relaxation (72 atoms): 110 s on 8 vCPUs (AMD EPYC).", "rev-vdW-DF2 single point (72 atoms): 255 s on 8 vCPUs (Intel Xeon).", "vdW-DF2 relaxation (72 atoms): 158 s on 8 vCPUs (AMD EPYC).", "vdW-DF2 single point (72 atoms): 138 s on 8 vCPUs (AMD EPYC).", "RPBE relaxation (72 atoms): 202 s on 8 vCPUs (Intel Xeon).", "RPBE single point (72 atoms): 212 s on 8 vCPUs (Intel Xeon)."]}